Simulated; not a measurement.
{"formula": "V2Co3Zn", "space_group": "P4/mmm", "property": "magnetocrystalline anisotropy and orbital moments", "method": {"name": "r²SCAN with spin–orbit coupling, in the projected form, by second variation, summed by tetrahedra", "program": "dft", "known_error": "On 20 ferromagnetic metals in our tests, given their measured structures and orders, it had the measured easy direction for 16 and the anisotropy constant within a factor of two for 10, but another order can reverse its sign. r²SCAN has no unique form for spins that can tilt. On 60 random magnets with small cells, in the DFT code but with smearing, older PAW data and coarser k-meshes, the spin–orbit part in its multicollinear form, which we trust less, differed from the projected form's by a median of 21%, and had the other sign for 6. In the projected form, second variation came within 10% of self-consistent runs for 56 of the 58 of those that had both."}, "notes": ["The anisotropy is for 0 K, and includes the dipolar energy. We haven't tested the orbital moments against measurements.", "The remaining notes are on the crystal's structure and ground state.", "r²SCAN puts the magnetic metals Cr, Fe and Co too low in energy beside many of their compounds, so one that has been made can seem unstable, most of all where that element is among its competing phases.", "r²SCAN can give a metal moments that are too large, or that the real one lacks, and can choose the wrong order."], "caution": "The crystal's structure or ground state is in some doubt; see the notes after the results.", "values": {"anisotropy_constant_MJ_per_m3": -0.19, "anisotropy_energy_meV_per_magnetic_atom": -0.028, "easy_plane_at_right_angles_to": "c", "direction_is_clear_of_the_k_point_error": true, "orbital_moments_μB": {"spins along c": {"V": 0.008, "Co1": 0.041, "Co2": 0.04}, "spins along a": {"V": 0.006, "Co1": 0.043, "Co2": 0.041}}}, "structure": {"cell": {"a": 2.894, "c": 8.476}, "sites": [["V", "2g", 0, 0, 0.1706], ["Co", "1c", 0.5, 0.5, 0], ["Co", "2h", 0.5, 0.5, 0.3274], ["Zn", "1b", 0, 0, 0.5]], "relaxed_in": "r²SCAN", "starting_structure": "a calculated one from the Alexandria database"}, "ground_state": {"method": "r²SCAN", "program": "dft", "energy_above_hull_meV_per_atom": 30, "magnetic_order": "antiferromagnetic"}, "notes_on_the_results": {"notes": ["In the calculated order, spins are parallel out to 2.89 Å, and opposed in all of the Co2–Co2 pairs at 2.93 Å and in none of the Co1–Co2 pairs at 4.01 Å. An element's sites are numbered as they come in the structure. The real crystal's pattern can be another.", "Spin–orbit coupling is added to the collinear state by second variation. In r²SCAN the spin moments within atomic spheres are V ±0.32, Co1 ±1.55, Co2 ±1.18 μB. The magnetic atoms are taken to be those of Co1 and Co2.", "The spins lie in the plane at right angles to c. Along c they cost 0.0278 meV per magnetic atom more, so K = −0.188 MJ/m³, to within about 0.010 from the k-points and how they are summed.", "In meV per magnetic atom, the energy along a less that along c is made of +0.0020 from spin–orbit coupling in second variation with smearing, +0.0007 from removing the smearing and −0.0304 from the dipolar fields between the atoms (without a sample's shape). Half the change in each element's spin–orbit energy is V +0.0034, Co −0.0059, Zn +0.0042. That splits what two elements cause together equally between them, and would add up to the first part if second order were exact.", "Orbital moments are means over a site's atoms, projected on orthogonalised (Löwdin) atomic orbitals, in second variation, and positive where parallel to the atom's spin.", "The dipolar part is summed over the spin density of the run without spin–orbit coupling. It leaves out each atom's field on itself, taking an atom to be all the points that lie nearest to it. With touching spheres as the atoms, it would be −0.0297 meV per magnetic atom, in place of −0.0304.", "In its projected form, r²SCAN sees the spin density only along the direction that is being tested, so a tilt of the spins away from that direction has no exchange field.", "The finest k-mesh has 4,056 points. The directions' energies are summed on it by tetrahedra, which have no smearing but converge more slowly with the k-mesh. The density, the spin and orbital moments and the elements' shares have a Gaussian smearing of 0.1 eV. The PAW data and the cutoff, of 561 eV, are the defaults of the DFT code.", "The remaining notes are on the crystal's structure and ground state.", "The crystal's relaxation moved far from the starting structure.", "Against the structure on which the magnetic orders were first compared, the lowest one's relaxation strains the crystal by up to 1.6% and shifts atoms by up to 0.06 Å."]}, "run_times": {"this_property": ["r²SCAN single point (12 atoms, 507 k-points, spin-polarised): 38 s on 4 vCPUs (Intel Xeon).", "NumPy and SciPy, dipolar sum over the spin density: 4 s on 4 vCPUs (Intel Xeon).", "r²SCAN single point with force-theorem magnetic anisotropy, continued from the converged state (12 atoms, 507 k-points, 4,056-point k-mesh for the non-self-consistent bands, spin-polarised): 9.0 min on 4 vCPUs (Intel Xeon).", "Together these used 39 vCPU-minutes."]}}